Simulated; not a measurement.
{"material": "amorphous CaGeO₃ on 4H-SiC", "family": "amorphous insulators on GaN and silicon carbide", "design": {"channel": "4H-SiC", "host": "Ca", "guest": "Ge", "share": 0.5, "nitrogen": 0}, "what": "one periodic stack of amorphous CaGeO₃ and 4H-SiC(0001), with two interfaces", "formula": "Ca21C120Ge21H24O75Si120", "method": "Quenched from the melt with the learned potential PET-MAD, and partly relaxed in r²SCAN with the channel's inner planes held. The barriers use this stack's line-up, HSE06 edges for the channel, and dielectric-dependent PBE0 edges for the vibrating glass. The channel is two mirrored halves, whose backs are capped with hydrogen and face each other across a gap.", "check_against_measurements": {"summary": "Barriers for holes were compared with 18 photoemission values from three groups, mostly of simple oxides on GaN. A change of insulator within one group's values was 0.63 eV off, against 1.03 eV for predicting no change, but among the metal oxides alone it was hardly better than predicting no change. Barriers for electrons failed the same check (1.6 eV off, no better than no change), and oxynitrides, the interface's own dipole and the other properties are unchecked.", "properties": {"barrier for holes": {"bar": "missed, with an error in a change of 0.63 eV, where 0.5 was allowed and predicting no change gives 1.03", "least_change_taken_as_resolved": "0.65 eV"}}, "failed": {"barrier for electrons": "an error in a change of 1.63 eV, against a bar of 0.50 and 1.60 for predicting no change"}}, "known_limit": "Against 12 measured cases on GaN and SiC, ten of this method's conduction edges were within about 0.8 eV, as often high as low. MgO's was about 3 eV too low, and that of an oxide of Al and Ti 1.5 eV too high. So a change in the barrier for electrons between insulators was no better than predicting none.", "caveats": ["By our own rule, a cell is partly crystallised if its cations' strongest Bragg peak is over half a perfect crystal's. Glassy ones have 0.15 to 0.4 of it, and some lie between.", "The hybrid's gaps of these glasses can miss those of real films by about 2 eV either way. Silica's is 9.9 eV against a measured 8.9 (Afanas'ev and Stesmans, 2000), and MgO's barriers on GaN are 2.3 eV for holes and 0.1 for electrons, against a measured 1.2 and 2.8 (Supardan and colleagues, 2019)."], "quench_ps": 13.8, "partly_crystallised": false, "strongest_bragg_peak_of_the_cations": 0.208, "barriers_ev": {"electrons": 0.152, "holes": 2.77}, "r2scan_gap_at_one_k_point_ev": 2.396, "largest_force_left_ev_angstrom": 0.036, "structure_from_learned_potential": {"lattice_angstrom": [[9.228, 5.328, 0.0], [-9.228, 5.328, 0.0], [0.0, 0.0, 48.335]], "sites_fractional": [["Si", 0.0062, 0.5046, 0.5673], ["Si", 0.164, 0.8335, 0.5695], ["Si", 0.0024, 0.0086, 0.566], ["Si", 0.1692, 0.3361, 0.5642], ["Si", 0.3324, 0.6679, 0.5666], ["Si", 0.3343, 0.1707, 0.5682], ["Si", 0.5018, 0.5042, 0.566], ["Si", 0.6688, 0.8357, 0.5693], ["Si", 0.5024, 0.0051, 0.5685], ["Si", 0.6698, 0.3392, 0.5672], ["Si", 0.8347, 0.6711, 0.5659], ["Si", 0.8358, 0.1693, 0.5659], ["C", 0.1682, 0.6705, 0.5538], ["C", 0.3336, 0.0024, 0.5557], ["C", 0.1704, 0.1705, 0.5531], ["C", 0.3357, 0.503, 0.5533], ["C", 0.5013, 0.8367, 0.5554], ["C", 0.5015, 0.3357, 0.5542], ["C", 0.6677, 0.6697, 0.5535], ["C", 0.8331, 0.0017, 0.5536], ["C", 0.6685, 0.1712, 0.5548], ["C", 0.8379, 0.5038, 0.5544], ["C", 0.0009, 0.8388, 0.5546], ["C", 0.002, 0.3367, 0.553], ["Si", 0.1669, 0.6677, 0.5151], ["Si", 0.3332, 0.0001, 0.5159], ["Si", 0.1675, 0.167, 0.5144], ["Si", 0.334, 0.5007, 0.5144], ["Si", 0.5002, 0.8341, 0.5157], ["Si", 0.5001, 0.3334, 0.5151], ["Si", 0.6668, 0.6676, 0.5149], ["Si", 0.8327, 0.9995, 0.5149], ["Si", 0.6665, 0.1673, 0.5152], ["Si", 0.8342, 0.5005, 0.515], ["Si", 0.0002, 0.8342, 0.5152], ["Si", 0.0001, 0.334, 0.5144], ["C", 0.1667, 0.5, 0.502], ["C", 0.3333, 0.8333, 0.502], ["C", 0.1667, 1.0, 0.502], ["C", 0.3333, 0.3333, 0.502], ["C", 0.5, 0.6667, 0.502], ["C", 0.5, 0.1667, 0.502], ["C", 0.6667, 0.5, 0.502], ["C", 0.8333, 0.8333, 0.502], ["C", 0.6667, 1.0, 0.502], ["C", 0.8333, 0.3333, 0.502], ["C", 0.0, 0.6667, 0.502], ["C", 0.0, 0.1667, 0.502], ["Si", 0.1667, 0.5, 0.4628], ["Si", 0.3333, 0.8333, 0.4628], ["Si", 0.1667, 1.0, 0.4628], ["Si", 0.3333, 0.3333, 0.4628], ["Si", 0.5, 0.6667, 0.4628], ["Si", 0.5, 0.1667, 0.4628], ["Si", 0.6667, 0.5, 0.4628], ["Si", 0.8333, 0.8333, 0.4628], ["Si", 0.6667, 1.0, 0.4628], ["Si", 0.8333, 0.3333, 0.4628], ["Si", 0.0, 0.6667, 0.4628], ["Si", 0.0, 0.1667, 0.4628], ["C", 0.1667, 0.6667, 0.4497], ["C", 0.3333, 0.0, 0.4497], ["C", 0.1667, 0.1667, 0.4497], ["C", 0.3333, 0.5, 0.4497], ["C", 0.5, 0.8333, 0.4497], ["C", 0.5, 0.3333, 0.4497], ["C", 0.6667, 0.6667, 0.4497], ["C", 0.8333, 0.0, 0.4497], ["C", 0.6667, 0.1667, 0.4497], ["C", 0.8333, 0.5, 0.4497], ["C", 0.0, 0.8333, 0.4497], ["C", 0.0, 0.3333, 0.4497], ["Si", 0.1667, 0.6667, 0.4107], ["Si", 0.3333, 0.0, 0.4107], ["Si", 0.1667, 0.1667, 0.4107], ["Si", 0.3333, 0.5, 0.4107], ["Si", 0.5, 0.8333, 0.4107], ["Si", 0.5, 0.3333, 0.4107], ["Si", 0.6667, 0.6667, 0.4107], ["Si", 0.8333, 0.0, 0.4107], ["Si", 0.6667, 0.1667, 0.4107], ["Si", 0.8333, 0.5, 0.4107], ["Si", 0.0, 0.8333, 0.4107], ["Si", 0.0, 0.3333, 0.4107], ["C", 1.0, 0.5, 0.3978], ["C", 0.1667, 0.8333, 0.3978], ["C", 0.0, 0.0, 0.3978], ["C", 0.1667, 0.3333, 0.3978], ["C", 0.3333, 0.6667, 0.3978], ["C", 0.3333, 0.1667, 0.3978], ["C", 0.5, 0.5, 0.3978], ["C", 0.6667, 0.8333, 0.3978], ["C", 0.5, 1.0, 0.3978], ["C", 0.6667, 0.3333, 0.3978], ["C", 0.8333, 0.6667, 0.3978], ["C", 0.8333, 0.1667, 0.3978], ["Si", 1.0, 0.5, 0.3586], ["Si", 0.1667, 0.8333, 0.3586], ["Si", 0.0, 0.0, 0.3586], ["Si", 0.1667, 0.3333, 0.3586], ["Si", 0.3333, 0.6667, 0.3586], ["Si", 0.3333, 0.1667, 0.3586], ["Si", 0.5, 0.5, 0.3586], ["Si", 0.6667, 0.8333, 0.3586], ["Si", 0.5, 1.0, 0.3586], ["Si", 0.6667, 0.3333, 0.3586], ["Si", 0.8333, 0.6667, 0.3586], ["Si", 0.8333, 0.1667, 0.3586], ["C", 0.1667, 0.6667, 0.3455], ["C", 0.3333, 0.0, 0.3455], ["C", 0.1667, 0.1667, 0.3455], ["C", 0.3333, 0.5, 0.3455], ["C", 0.5, 0.8333, 0.3455], ["C", 0.5, 0.3333, 0.3455], ["C", 0.6667, 0.6667, 0.3455], ["C", 0.8333, 0.0, 0.3455], ["C", 0.6667, 0.1667, 0.3455], ["C", 0.8333, 0.5, 0.3455], ["C", 0.0, 0.8333, 0.3455], ["C", 0.0, 0.3333, 0.3455], ["H", 0.1667, 0.6667, 0.3234], ["H", 0.3333, 0.0, 0.3234], ["H", 0.1667, 0.1667, 0.3234], ["H", 0.3333, 0.5, 0.3234], ["H", 0.5, 0.8333, 0.3234], ["H", 0.5, 0.3333, 0.3234], ["H", 0.6667, 0.6667, 0.3234], ["H", 0.8333, 0.0, 0.3234], ["H", 0.6667, 0.1667, 0.3234], ["H", 0.8333, 0.5, 0.3234], ["H", 0.0, 0.8333, 0.3234], ["H", 0.0, 0.3333, 0.3234], ["Si", 0.0044, 0.4974, 0.9998], ["Si", 0.1659, 0.8264, 0.9999], ["Si", 0.9982, 0.9988, 0.9994], ["Si", 0.1635, 0.3309, 0.0009], ["Si", 0.3322, 0.663, 0.0002], ["Si", 0.3377, 0.1758, 0.0007], ["Si", 0.4999, 0.4989, 0.0005], ["Si", 0.6662, 0.8318, 0.9981], ["Si", 0.4981, 0.9991, 0.0013], ["Si", 0.6694, 0.3335, 0.0008], ["Si", 0.8356, 0.6656, 0.9974], ["Si", 0.8301, 0.1635, 0.9998], ["C", 0.1678, 0.6635, 0.0138], ["C", 0.3316, 0.0017, 0.0122], ["C", 0.1667, 0.1664, 0.013], ["C", 0.3321, 0.4976, 0.0134], ["C", 0.4987, 0.8313, 0.0123], ["C", 0.5042, 0.3356, 0.0138], ["C", 0.6682, 0.6666, 0.0119], ["C", 0.8312, 0.9984, 0.0125], ["C", 0.6659, 0.1652, 0.0136], ["C", 0.8369, 0.5002, 0.012], ["C", 0.0002, 0.8318, 0.0123], ["C", 0.9965, 0.3287, 0.0132], ["Si", 0.1667, 0.666, 0.0523], ["Si", 0.3326, 0.0003, 0.0519], ["Si", 0.1665, 0.1664, 0.0521], ["Si", 0.3331, 0.4998, 0.0523], ["Si", 0.4999, 0.8327, 0.0518], ["Si", 0.5009, 0.3339, 0.0525], ["Si", 0.6675, 0.6671, 0.0514], ["Si", 0.8328, 0.9995, 0.0517], ["Si", 0.6669, 0.1665, 0.0524], ["Si", 0.8343, 0.5007, 0.0516], ["Si", 0.9995, 0.8327, 0.0515], ["Si", 0.999, 0.3323, 0.0522], ["C", 0.1667, 0.5, 0.065], ["C", 0.3333, 0.8333, 0.065], ["C", 0.1667, 1.0, 0.065], ["C", 0.3333, 0.3333, 0.065], ["C", 0.5, 0.6667, 0.065], ["C", 0.5, 0.1667, 0.065], ["C", 0.6667, 0.5, 0.065], ["C", 0.8333, 0.8333, 0.065], ["C", 0.6667, 1.0, 0.065], ["C", 0.8333, 0.3333, 0.065], ["C", 0.0, 0.6667, 0.065], ["C", 0.0, 0.1667, 0.065], ["Si", 0.1667, 0.5, 0.1042], ["Si", 0.3333, 0.8333, 0.1042], ["Si", 0.1667, 1.0, 0.1042], ["Si", 0.3333, 0.3333, 0.1042], ["Si", 0.5, 0.6667, 0.1042], ["Si", 0.5, 0.1667, 0.1042], ["Si", 0.6667, 0.5, 0.1042], ["Si", 0.8333, 0.8333, 0.1042], ["Si", 0.6667, 1.0, 0.1042], ["Si", 0.8333, 0.3333, 0.1042], ["Si", 0.0, 0.6667, 0.1042], ["Si", 0.0, 0.1667, 0.1042], ["C", 0.1667, 0.6667, 0.1172], ["C", 0.3333, 0.0, 0.1172], ["C", 0.1667, 0.1667, 0.1172], ["C", 0.3333, 0.5, 0.1172], ["C", 0.5, 0.8333, 0.1172], ["C", 0.5, 0.3333, 0.1172], ["C", 0.6667, 0.6667, 0.1172], ["C", 0.8333, 0.0, 0.1172], ["C", 0.6667, 0.1667, 0.1172], ["C", 0.8333, 0.5, 0.1172], ["C", 0.0, 0.8333, 0.1172], ["C", 0.0, 0.3333, 0.1172], ["Si", 0.1667, 0.6667, 0.1563], ["Si", 0.3333, 0.0, 0.1563], ["Si", 0.1667, 0.1667, 0.1563], ["Si", 0.3333, 0.5, 0.1563], ["Si", 0.5, 0.8333, 0.1563], ["Si", 0.5, 0.3333, 0.1563], ["Si", 0.6667, 0.6667, 0.1563], ["Si", 0.8333, 0.0, 0.1563], ["Si", 0.6667, 0.1667, 0.1563], ["Si", 0.8333, 0.5, 0.1563], ["Si", 0.0, 0.8333, 0.1563], ["Si", 0.0, 0.3333, 0.1563], ["C", 1.0, 0.5, 0.1692], ["C", 0.1667, 0.8333, 0.1692], ["C", 0.0, 0.0, 0.1692], ["C", 0.1667, 0.3333, 0.1692], ["C", 0.3333, 0.6667, 0.1692], ["C", 0.3333, 0.1667, 0.1692], ["C", 0.5, 0.5, 0.1692], ["C", 0.6667, 0.8333, 0.1692], ["C", 0.5, 1.0, 0.1692], ["C", 0.6667, 0.3333, 0.1692], ["C", 0.8333, 0.6667, 0.1692], ["C", 0.8333, 0.1667, 0.1692], ["Si", 1.0, 0.5, 0.2084], ["Si", 0.1667, 0.8333, 0.2084], ["Si", 0.0, 0.0, 0.2084], ["Si", 0.1667, 0.3333, 0.2084], ["Si", 0.3333, 0.6667, 0.2084], ["Si", 0.3333, 0.1667, 0.2084], ["Si", 0.5, 0.5, 0.2084], ["Si", 0.6667, 0.8333, 0.2084], ["Si", 0.5, 1.0, 0.2084], ["Si", 0.6667, 0.3333, 0.2084], ["Si", 0.8333, 0.6667, 0.2084], ["Si", 0.8333, 0.1667, 0.2084], ["C", 0.1667, 0.6667, 0.2214], ["C", 0.3333, 0.0, 0.2214], ["C", 0.1667, 0.1667, 0.2214], ["C", 0.3333, 0.5, 0.2214], ["C", 0.5, 0.8333, 0.2214], ["C", 0.5, 0.3333, 0.2214], ["C", 0.6667, 0.6667, 0.2214], ["C", 0.8333, 0.0, 0.2214], ["C", 0.6667, 0.1667, 0.2214], ["C", 0.8333, 0.5, 0.2214], ["C", 0.0, 0.8333, 0.2214], ["C", 0.0, 0.3333, 0.2214], ["H", 0.1667, 0.6667, 0.2436], ["H", 0.3333, 0.0, 0.2436], ["H", 0.1667, 0.1667, 0.2436], ["H", 0.3333, 0.5, 0.2436], ["H", 0.5, 0.8333, 0.2436], ["H", 0.5, 0.3333, 0.2436], ["H", 0.6667, 0.6667, 0.2436], ["H", 0.8333, 0.0, 0.2436], ["H", 0.6667, 0.1667, 0.2436], ["H", 0.8333, 0.5, 0.2436], ["H", 0.0, 0.8333, 0.2436], ["H", 0.0, 0.3333, 0.2436], ["Ge", 0.3053, 0.06, 0.7608], ["O", 0.3039, 0.4122, 0.7541], ["O", 0.9752, 0.0548, 0.8852], ["O", 0.5096, 0.5085, 0.6005], ["Ca", 0.0846, 0.7232, 0.7665], ["Ge", 0.4492, 0.5595, 0.7376], ["O", 0.7231, 0.3545, 0.7132], ["O", 0.5059, 0.0088, 0.9669], ["Ge", 0.6031, 0.002, 0.8175], ["O", 0.3335, 0.188, 0.6018], ["O", 0.2557, 0.1719, 0.9137], ["O", 0.3112, 0.9035, 0.7543], ["O", 0.3899, 0.6016, 0.7078], ["O", 0.9686, 0.5875, 0.6679], ["Ca", 0.4679, 0.2069, 0.8886], ["O", 0.6041, 0.5534, 0.7241], ["O", 0.2566, 0.5785, 0.6494], ["O", 0.732, 0.4894, 0.7678], ["O", 0.0141, 0.0375, 0.5998], ["Ca", 0.737, 0.8676, 0.8653], ["O", 0.3288, 0.6521, 0.9656], ["O", 0.6143, 0.1112, 0.9173], ["O", 0.9987, 0.2722, 0.756], ["O", 0.1825, 0.8229, 0.6971], ["O", 0.5766, 0.8383, 0.8296], ["O", 0.9054, 0.653, 0.7265], ["O", 0.4853, 0.2153, 0.7643], ["Ca", 0.9441, 0.8517, 0.6326], ["O", 0.675, 0.5345, 0.6498], ["Ca", 0.4543, 0.6092, 0.8162], ["Ge", 0.6568, 0.88, 0.7602], ["O", 0.6646, 0.8208, 0.9089], ["O", 0.1908, 0.983, 0.647], ["O", 0.4923, 0.489, 0.967], ["Ge", 0.1177, 0.0219, 0.8908], ["O", 0.8226, 0.8914, 0.7532], ["O", 0.8463, 0.1732, 0.5996], ["Ca", 0.1796, 0.9972, 0.9469], ["O", 0.6636, 0.6403, 0.8473], ["O", 0.1183, 0.6891, 0.8125], ["O", 0.2394, 0.026, 0.8667], ["O", 0.8387, 0.6591, 0.9638], ["O", 0.7145, 0.146, 0.6524], ["Ge", 0.5365, 0.0537, 0.6378], ["Ca", 0.3591, 0.7992, 0.7181], ["Ca", 0.5087, 0.7264, 0.6368], ["O", 0.6832, 0.0182, 0.7836], ["O", 0.1636, 0.3349, 0.599], ["Ca", 0.1652, 0.0389, 0.6911], ["O", 0.8222, 0.6616, 0.6002], ["O", 0.4925, 0.1877, 0.6476], ["O", 0.1589, 0.3346, 0.9669], ["O", 0.6628, 0.8316, 0.9645], ["O", 0.9387, 0.835, 0.6833], ["O", 0.046, 0.8634, 0.9116], ["Ca", 0.7506, 0.379, 0.665], ["O", 0.419, 0.3717, 0.8647], ["Ge", 0.5816, 0.4554, 0.8473], ["Ge", 0.3167, 0.1596, 0.6377], ["Ge", 0.13, 0.5444, 0.8258], ["O", 0.6715, 0.8312, 0.6023], ["Ge", 0.3904, 0.3428, 0.9399], ["O", 0.4374, 0.8886, 0.6532], ["O", 0.1443, 0.8205, 0.6021], ["Ge", 0.1509, 0.4387, 0.7622], ["O", 0.1604, 0.5865, 0.7457], ["O", 0.3478, 0.2005, 0.9664], ["O", 0.2134, 0.1006, 0.7352], ["O", 0.7397, 0.3094, 0.802], ["O", 0.6106, 0.9288, 0.729], ["Ge", 0.6635, 0.5107, 0.6152], ["Ca", 0.1925, 0.3977, 0.6797], ["O", 0.5134, 0.02, 0.6021], ["Ge", 0.6549, 0.1666, 0.9508], ["Ca", 0.7796, 0.186, 0.7338], ["Ca", 0.2019, 0.7708, 0.6444], ["O", 0.1773, 0.0092, 0.7883], ["O", 0.4703, 0.0464, 0.8179], ["Ca", 0.0375, 0.0842, 0.7643], ["O", 0.2747, 0.2591, 0.6608], ["O", 0.5186, 0.6916, 0.7662], ["Ca", 0.496, 0.8339, 0.934], ["O", 0.0388, 0.3296, 0.6409], ["O", 0.8914, 0.1519, 0.6975], ["Ge", 0.6054, 0.3401, 0.788], ["O", 0.1706, 0.8123, 0.9667], ["O", 0.0224, 0.5031, 0.6013], ["O", 0.3221, 0.4545, 0.9262], ["O", 0.674, 0.3565, 0.857], ["Ge", 0.7979, 0.0533, 0.6686], ["O", 0.6719, 0.3591, 0.6015], ["O", 0.7411, 0.1253, 0.8419], ["Ge", 0.7832, 0.3056, 0.8369], ["Ca", 0.2411, 0.9301, 0.8264], ["Ge", 0.9894, 0.1772, 0.6183], ["Ca", 0.7429, 0.7999, 0.7073], ["Ge", 0.7314, 0.4953, 0.7319], ["O", 0.6697, 0.321, 0.9665], ["Ca", 0.2361, 0.4125, 0.8821], ["O", 0.9681, 0.4154, 0.8432], ["O", 0.1405, 0.5404, 0.9164], ["O", 0.9977, 0.0061, 0.9662], ["Ge", 0.191, 0.4914, 0.9469], ["Ge", 0.9964, 0.7122, 0.6932], ["O", 0.6799, 0.8689, 0.6699], ["Ca", 0.0138, 0.6521, 0.9351], ["O", 0.2693, 0.5708, 0.8479], ["O", 0.185, 0.4675, 0.7984], ["O", 0.8092, 0.1582, 0.9648], ["O", 0.5286, 0.4093, 0.8111], ["Ca", 0.8564, 0.0049, 0.9317], ["O", 0.9324, 0.0545, 0.6465], ["O", 0.3188, 0.6431, 0.6003], ["Ca", 0.6597, 0.6366, 0.9351], ["O", 0.5437, 0.3871, 0.9205], ["O", 0.0274, 0.4952, 0.9663], ["Ge", 0.1615, 0.4874, 0.6193]]}, "structure_after_r2scan": {"lattice_angstrom": [[9.228, 5.328, 0.0], [-9.228, 5.328, 0.0], [0.0, 0.0, 48.335]], "sites_fractional": [["Si", 0.0038, 0.5014, 0.5673], ["Si", 0.1611, 0.8304, 0.5689], ["Si", 0.0004, 0.0056, 0.5656], ["Si", 0.167, 0.3325, 0.5642], ["Si", 0.3296, 0.6648, 0.5666], ["Si", 0.3327, 0.1673, 0.5682], ["Si", 0.4996, 0.5016, 0.566], ["Si", 0.6668, 0.8331, 0.569], ["Si", 0.4999, 0.001, 0.5681], ["Si", 0.6677, 0.3355, 0.5671], ["Si", 0.8316, 0.6672, 0.5659], ["Si", 0.8332, 0.166, 0.5658], ["C", 0.1659, 0.6678, 0.5538], ["C", 0.3316, 0.9996, 0.5557], ["C", 0.1692, 0.1678, 0.5532], ["C", 0.3335, 0.5002, 0.5535], ["C", 0.4989, 0.8334, 0.5553], ["C", 0.4996, 0.3333, 0.5544], ["C", 0.6657, 0.6671, 0.5535], ["C", 0.8314, 0.9995, 0.5535], ["C", 0.6663, 0.1681, 0.5548], ["C", 0.8359, 0.5009, 0.5545], ["C", 0.998, 0.8356, 0.5545], ["C", 1.0, 0.3339, 0.5532], ["Si", 0.1666, 0.6672, 0.5151], ["Si", 0.3328, 0.9995, 0.5158], ["Si", 0.1674, 0.1667, 0.5144], ["Si", 0.3337, 0.5002, 0.5145], ["Si", 0.4997, 0.8333, 0.5156], ["Si", 0.4998, 0.3329, 0.5151], ["Si", 0.6665, 0.6672, 0.5148], ["Si", 0.8324, 0.9991, 0.5148], ["Si", 0.6663, 0.1669, 0.5152], ["Si", 0.8341, 0.5, 0.5151], ["Si", 0.9995, 0.8337, 0.5151], ["Si", 0.9998, 0.3336, 0.5145], ["C", 0.1667, 0.5, 0.502], ["C", 0.3333, 0.8333, 0.502], ["C", 0.1667, 1.0, 0.502], ["C", 0.3333, 0.3333, 0.502], ["C", 0.5, 0.6667, 0.502], ["C", 0.5, 0.1667, 0.502], ["C", 0.6667, 0.5, 0.502], ["C", 0.8333, 0.8333, 0.502], ["C", 0.6667, 1.0, 0.502], ["C", 0.8333, 0.3333, 0.502], ["C", 0.0, 0.6667, 0.502], ["C", 0.0, 0.1667, 0.502], ["Si", 0.1667, 0.5, 0.4628], ["Si", 0.3333, 0.8333, 0.4628], ["Si", 0.1667, 1.0, 0.4628], ["Si", 0.3333, 0.3333, 0.4628], ["Si", 0.5, 0.6667, 0.4628], ["Si", 0.5, 0.1667, 0.4628], ["Si", 0.6667, 0.5, 0.4628], ["Si", 0.8333, 0.8333, 0.4628], ["Si", 0.6667, 1.0, 0.4628], ["Si", 0.8333, 0.3333, 0.4628], ["Si", 0.0, 0.6667, 0.4628], ["Si", 0.0, 0.1667, 0.4628], ["C", 0.1667, 0.6667, 0.4497], ["C", 0.3333, 0.0, 0.4497], ["C", 0.1667, 0.1667, 0.4497], ["C", 0.3333, 0.5, 0.4497], ["C", 0.5, 0.8333, 0.4497], ["C", 0.5, 0.3333, 0.4497], ["C", 0.6667, 0.6667, 0.4497], ["C", 0.8333, 0.0, 0.4497], ["C", 0.6667, 0.1667, 0.4497], ["C", 0.8333, 0.5, 0.4497], ["C", 0.0, 0.8333, 0.4497], ["C", 0.0, 0.3333, 0.4497], ["Si", 0.1667, 0.6667, 0.4107], ["Si", 0.3333, 0.0, 0.4107], ["Si", 0.1667, 0.1667, 0.4107], ["Si", 0.3333, 0.5, 0.4107], ["Si", 0.5, 0.8333, 0.4107], ["Si", 0.5, 0.3333, 0.4107], ["Si", 0.6667, 0.6667, 0.4107], ["Si", 0.8333, 0.0, 0.4107], ["Si", 0.6667, 0.1667, 0.4107], ["Si", 0.8333, 0.5, 0.4107], ["Si", 0.0, 0.8333, 0.4107], ["Si", 0.0, 0.3333, 0.4107], ["C", 1.0, 0.5, 0.3978], ["C", 0.1667, 0.8333, 0.3978], ["C", 0.0, 0.0, 0.3978], ["C", 0.1667, 0.3333, 0.3978], ["C", 0.3333, 0.6667, 0.3978], ["C", 0.3333, 0.1667, 0.3978], ["C", 0.5, 0.5, 0.3978], ["C", 0.6667, 0.8333, 0.3978], ["C", 0.5, 1.0, 0.3978], ["C", 0.6667, 0.3333, 0.3978], ["C", 0.8333, 0.6667, 0.3978], ["C", 0.8333, 0.1667, 0.3978], ["Si", 1.0, 0.5, 0.3586], ["Si", 0.1667, 0.8333, 0.3586], ["Si", 0.0, 0.0, 0.3586], ["Si", 0.1667, 0.3333, 0.3586], ["Si", 0.3333, 0.6667, 0.3586], ["Si", 0.3333, 0.1667, 0.3586], ["Si", 0.5, 0.5, 0.3586], ["Si", 0.6667, 0.8333, 0.3586], ["Si", 0.5, 1.0, 0.3586], ["Si", 0.6667, 0.3333, 0.3586], ["Si", 0.8333, 0.6667, 0.3586], ["Si", 0.8333, 0.1667, 0.3586], ["C", 0.1667, 0.6667, 0.3455], ["C", 0.3333, 0.0, 0.3455], ["C", 0.1667, 0.1667, 0.3455], ["C", 0.3333, 0.5, 0.3455], ["C", 0.5, 0.8333, 0.3455], ["C", 0.5, 0.3333, 0.3455], ["C", 0.6667, 0.6667, 0.3455], ["C", 0.8333, 0.0, 0.3455], ["C", 0.6667, 0.1667, 0.3455], ["C", 0.8333, 0.5, 0.3455], ["C", 0.0, 0.8333, 0.3455], ["C", 0.0, 0.3333, 0.3455], ["H", 0.1667, 0.6667, 0.3234], ["H", 0.3333, 0.0, 0.3234], ["H", 0.1667, 0.1667, 0.3234], ["H", 0.3333, 0.5, 0.3234], ["H", 0.5, 0.8333, 0.3234], ["H", 0.5, 0.3333, 0.3234], ["H", 0.6667, 0.6667, 0.3234], ["H", 0.8333, 0.0, 0.3234], ["H", 0.6667, 0.1667, 0.3234], ["H", 0.8333, 0.5, 0.3234], ["H", 0.0, 0.8333, 0.3234], ["H", 0.0, 0.3333, 0.3234], ["Si", 0.0042, 0.4977, 0.0001], ["Si", 0.166, 0.8293, 0.9991], ["Si", 0.9954, 0.998, 0.9988], ["Si", 0.1635, 0.3305, 0.0015], ["Si", 0.3319, 0.6637, 0.0005], ["Si", 0.3352, 0.1737, 0.0005], ["Si", 0.502, 0.5002, 0.0014], ["Si", 0.6664, 0.8322, 0.9984], ["Si", 0.498, 0.9992, 0.0013], ["Si", 0.6689, 0.3316, 0.0003], ["Si", 0.8361, 0.6652, 0.9976], ["Si", 0.8325, 0.1644, 0.0012], ["C", 0.1676, 0.6655, 0.0134], ["C", 0.3318, 0.0019, 0.012], ["C", 0.1652, 0.1649, 0.0128], ["C", 0.3332, 0.4982, 0.0134], ["C", 0.4986, 0.8316, 0.0123], ["C", 0.5033, 0.3341, 0.0133], ["C", 0.6693, 0.6673, 0.0121], ["C", 0.8311, 0.9979, 0.0129], ["C", 0.6659, 0.1651, 0.0138], ["C", 0.8356, 0.4988, 0.0119], ["C", 1.0, 0.8324, 0.012], ["C", 0.9982, 0.3305, 0.0138], ["Si", 0.1666, 0.6665, 0.0521], ["Si", 0.3324, 0.0004, 0.0518], ["Si", 0.166, 0.1658, 0.052], ["Si", 0.3332, 0.4999, 0.0523], ["Si", 0.4998, 0.8327, 0.0518], ["Si", 0.5008, 0.3333, 0.0523], ["Si", 0.6679, 0.6674, 0.0515], ["Si", 0.8328, 0.9991, 0.0519], ["Si", 0.6667, 0.1665, 0.0525], ["Si", 0.834, 0.5001, 0.0515], ["Si", 0.9996, 0.8329, 0.0513], ["Si", 0.9994, 0.3327, 0.0525], ["C", 0.1667, 0.5, 0.065], ["C", 0.3333, 0.8333, 0.065], ["C", 0.1667, 1.0, 0.065], ["C", 0.3333, 0.3333, 0.065], ["C", 0.5, 0.6667, 0.065], ["C", 0.5, 0.1667, 0.065], ["C", 0.6667, 0.5, 0.065], ["C", 0.8333, 0.8333, 0.065], ["C", 0.6667, 1.0, 0.065], ["C", 0.8333, 0.3333, 0.065], ["C", 0.0, 0.6667, 0.065], ["C", 0.0, 0.1667, 0.065], ["Si", 0.1667, 0.5, 0.1042], ["Si", 0.3333, 0.8333, 0.1042], ["Si", 0.1667, 1.0, 0.1042], ["Si", 0.3333, 0.3333, 0.1042], ["Si", 0.5, 0.6667, 0.1042], ["Si", 0.5, 0.1667, 0.1042], ["Si", 0.6667, 0.5, 0.1042], ["Si", 0.8333, 0.8333, 0.1042], ["Si", 0.6667, 1.0, 0.1042], ["Si", 0.8333, 0.3333, 0.1042], ["Si", 0.0, 0.6667, 0.1042], ["Si", 0.0, 0.1667, 0.1042], ["C", 0.1667, 0.6667, 0.1172], ["C", 0.3333, 0.0, 0.1172], ["C", 0.1667, 0.1667, 0.1172], ["C", 0.3333, 0.5, 0.1172], ["C", 0.5, 0.8333, 0.1172], ["C", 0.5, 0.3333, 0.1172], ["C", 0.6667, 0.6667, 0.1172], ["C", 0.8333, 0.0, 0.1172], ["C", 0.6667, 0.1667, 0.1172], ["C", 0.8333, 0.5, 0.1172], ["C", 0.0, 0.8333, 0.1172], ["C", 0.0, 0.3333, 0.1172], ["Si", 0.1667, 0.6667, 0.1563], ["Si", 0.3333, 0.0, 0.1563], ["Si", 0.1667, 0.1667, 0.1563], ["Si", 0.3333, 0.5, 0.1563], ["Si", 0.5, 0.8333, 0.1563], ["Si", 0.5, 0.3333, 0.1563], ["Si", 0.6667, 0.6667, 0.1563], ["Si", 0.8333, 0.0, 0.1563], ["Si", 0.6667, 0.1667, 0.1563], ["Si", 0.8333, 0.5, 0.1563], ["Si", 0.0, 0.8333, 0.1563], ["Si", 0.0, 0.3333, 0.1563], ["C", 1.0, 0.5, 0.1692], ["C", 0.1667, 0.8333, 0.1692], ["C", 0.0, 0.0, 0.1692], ["C", 0.1667, 0.3333, 0.1692], ["C", 0.3333, 0.6667, 0.1692], ["C", 0.3333, 0.1667, 0.1692], ["C", 0.5, 0.5, 0.1692], ["C", 0.6667, 0.8333, 0.1692], ["C", 0.5, 1.0, 0.1692], ["C", 0.6667, 0.3333, 0.1692], ["C", 0.8333, 0.6667, 0.1692], ["C", 0.8333, 0.1667, 0.1692], ["Si", 1.0, 0.5, 0.2084], ["Si", 0.1667, 0.8333, 0.2084], ["Si", 0.0, 0.0, 0.2084], ["Si", 0.1667, 0.3333, 0.2084], ["Si", 0.3333, 0.6667, 0.2084], ["Si", 0.3333, 0.1667, 0.2084], ["Si", 0.5, 0.5, 0.2084], ["Si", 0.6667, 0.8333, 0.2084], ["Si", 0.5, 1.0, 0.2084], ["Si", 0.6667, 0.3333, 0.2084], ["Si", 0.8333, 0.6667, 0.2084], ["Si", 0.8333, 0.1667, 0.2084], ["C", 0.1667, 0.6667, 0.2214], ["C", 0.3333, 0.0, 0.2214], ["C", 0.1667, 0.1667, 0.2214], ["C", 0.3333, 0.5, 0.2214], ["C", 0.5, 0.8333, 0.2214], ["C", 0.5, 0.3333, 0.2214], ["C", 0.6667, 0.6667, 0.2214], ["C", 0.8333, 0.0, 0.2214], ["C", 0.6667, 0.1667, 0.2214], ["C", 0.8333, 0.5, 0.2214], ["C", 0.0, 0.8333, 0.2214], ["C", 0.0, 0.3333, 0.2214], ["H", 0.1667, 0.6667, 0.2436], ["H", 0.3333, 0.0, 0.2436], ["H", 0.1667, 0.1667, 0.2436], ["H", 0.3333, 0.5, 0.2436], ["H", 0.5, 0.8333, 0.2436], ["H", 0.5, 0.3333, 0.2436], ["H", 0.6667, 0.6667, 0.2436], ["H", 0.8333, 0.0, 0.2436], ["H", 0.6667, 0.1667, 0.2436], ["H", 0.8333, 0.5, 0.2436], ["H", 0.0, 0.8333, 0.2436], ["H", 0.0, 0.3333, 0.2436], ["Ge", 0.2724, 0.0222, 0.7615], ["O", 0.2723, 0.374, 0.755], ["O", 0.9283, 0.0114, 0.8835], ["O", 0.5068, 0.5061, 0.6007], ["Ca", 0.051, 0.6874, 0.7649], ["Ge", 0.4215, 0.5173, 0.7383], ["O", 0.7007, 0.3169, 0.7083], ["O", 0.5064, 0.0093, 0.9669], ["Ge", 0.5537, 0.9237, 0.8195], ["O", 0.3314, 0.1806, 0.6021], ["O", 0.2073, 0.16, 0.9074], ["O", 0.2841, 0.8701, 0.7543], ["O", 0.3662, 0.5643, 0.7086], ["O", 0.9618, 0.5687, 0.6648], ["Ca", 0.4099, 0.2103, 0.8821], ["O", 0.5759, 0.5085, 0.7254], ["O", 0.2527, 0.5615, 0.649], ["O", 0.7274, 0.4301, 0.7636], ["O", 0.0113, 0.0323, 0.5996], ["Ca", 0.7155, 0.827, 0.8663], ["O", 0.3263, 0.6514, 0.9659], ["O", 0.6558, 0.089, 0.9199], ["O", 0.9656, 0.233, 0.7552], ["O", 0.1648, 0.7951, 0.6976], ["O", 0.5392, 0.7647, 0.8321], ["O", 0.8745, 0.6186, 0.7226], ["O", 0.4427, 0.1885, 0.7668], ["Ca", 0.9517, 0.8447, 0.6304], ["O", 0.6641, 0.5139, 0.6499], ["Ca", 0.3888, 0.5372, 0.8179], ["Ge", 0.6286, 0.8359, 0.7606], ["O", 0.6446, 0.7965, 0.9093], ["O", 0.1916, 0.9675, 0.6473], ["O", 0.504, 0.4942, 0.9675], ["Ge", 0.0827, 0.9985, 0.8877], ["O", 0.7929, 0.8462, 0.7523], ["O", 0.8401, 0.1663, 0.5997], ["Ca", 0.1658, 0.0013, 0.9441], ["O", 0.7351, 0.6288, 0.8532], ["O", 0.0574, 0.6307, 0.8105], ["O", 0.2009, 0.0151, 0.8611], ["O", 0.8401, 0.6573, 0.964], ["O", 0.7066, 0.1183, 0.6527], ["Ge", 0.53, 0.033, 0.6374], ["Ca", 0.3338, 0.7622, 0.7193], ["Ca", 0.5022, 0.7067, 0.6346], ["O", 0.6542, 0.955, 0.7877], ["O", 0.1591, 0.3274, 0.5991], ["Ca", 0.1508, 0.0158, 0.6908], ["O", 0.8164, 0.6543, 0.6004], ["O", 0.4907, 0.1702, 0.6474], ["O", 0.1594, 0.3335, 0.9675], ["O", 0.6619, 0.8303, 0.9647], ["O", 0.9274, 0.8135, 0.6813], ["O", 0.0421, 0.8482, 0.9093], ["Ca", 0.7486, 0.3573, 0.66], ["O", 0.4263, 0.408, 0.8572], ["Ge", 0.6024, 0.4601, 0.8454], ["Ge", 0.316, 0.1448, 0.6377], ["Ge", 0.0745, 0.4917, 0.825], ["O", 0.6686, 0.8284, 0.602], ["Ge", 0.3968, 0.3536, 0.943], ["O", 0.4294, 0.867, 0.6521], ["O", 0.1361, 0.8152, 0.6016], ["Ge", 0.1172, 0.3989, 0.7618], ["O", 0.1318, 0.55, 0.7459], ["O", 0.3398, 0.1978, 0.9656], ["O", 0.1827, 0.0637, 0.7357], ["O", 0.685, 0.2399, 0.8019], ["O", 0.5825, 0.8961, 0.7308], ["Ge", 0.6582, 0.5029, 0.6151], ["Ca", 0.1922, 0.3809, 0.6784], ["O", 0.5068, 0.0108, 0.6018], ["Ge", 0.6642, 0.1612, 0.9517], ["Ca", 0.7531, 0.1494, 0.7312], ["Ca", 0.1966, 0.7526, 0.6419], ["O", 0.1372, 0.9601, 0.7878], ["O", 0.4069, 0.945, 0.8178], ["Ca", 0.0028, 0.0432, 0.7639], ["O", 0.2707, 0.2398, 0.6612], ["O", 0.4882, 0.6488, 0.766], ["Ca", 0.4929, 0.8289, 0.9349], ["O", 0.0298, 0.3157, 0.6411], ["O", 0.8702, 0.1037, 0.6987], ["Ge", 0.588, 0.3125, 0.7865], ["O", 0.1707, 0.8228, 0.9656], ["O", 0.018, 0.4973, 0.6017], ["O", 0.3218, 0.4539, 0.9277], ["O", 0.6296, 0.3081, 0.855], ["Ge", 0.7841, 0.0189, 0.6684], ["O", 0.6693, 0.3529, 0.6016], ["O", 0.6835, 0.0618, 0.8433], ["Ge", 0.731, 0.2417, 0.8368], ["Ca", 0.1843, 0.8708, 0.8269], ["Ge", 0.9794, 0.1639, 0.6185], ["Ca", 0.7271, 0.7611, 0.7064], ["Ge", 0.7081, 0.4529, 0.7284], ["O", 0.6679, 0.3154, 0.9657], ["Ca", 0.2185, 0.4093, 0.8857], ["O", 0.9163, 0.354, 0.8417], ["O", 0.1356, 0.5294, 0.9167], ["O", 0.9885, 0.0033, 0.9655], ["Ge", 0.1866, 0.4894, 0.9483], ["Ge", 0.9814, 0.6877, 0.6907], ["O", 0.6652, 0.8353, 0.6694], ["Ca", 0.0141, 0.6522, 0.9354], ["O", 0.2134, 0.5292, 0.8479], ["O", 0.1421, 0.4204, 0.7984], ["O", 0.819, 0.1625, 0.9667], ["O", 0.5539, 0.4237, 0.8085], ["Ca", 0.8339, 0.0035, 0.9306], ["O", 0.9245, 0.0368, 0.6462], ["O", 0.3112, 0.6372, 0.6004], ["Ca", 0.6674, 0.6389, 0.9351], ["O", 0.5184, 0.3646, 0.9184], ["O", 0.0277, 0.4955, 0.9665], ["Ge", 0.1543, 0.4742, 0.6189]]}, "definitions": "The barrier for holes is the channel's valence edge less the insulator's, and that for electrons is the insulator's conduction edge less the channel's. By our own rule, the glass's valence edge passes over one filled level for every 20 anions, which in oxides usually puts it 0.2 to 0.7 eV under the highest, and with nitrogen can put it further. Its conduction edge passes over up to as many empty levels that are spread over fewer than ten atoms.", "run_times": ["r²SCAN and HSE06 on the channel's crystal (8 atoms): 8 s on 16 vCPUs (Intel Xeon).", "melt, quench and vibrations of the glass with PET-MAD, 6 runs (115 atoms): 1,063 to 2,208 s each on 4 vCPUs (AMD EPYC, Intel Xeon).", "r²SCAN relaxation of the glass in the DFT code, 6 runs (115 atoms): 209 to 1,863 s each on 16 vCPUs (Intel Xeon).", "levels of the glass in the DFT code, once with HSE06 and twice with dielectric-dependent PBE0, 6 runs (115 atoms): 537 to 1,108 s each on 16 vCPUs (Intel Xeon).", "melt and quench of the insulator on the channel with PET-MAD, 10 runs (285 atoms): 539 to 1,440 s each on 16 vCPUs (AMD EPYC, Intel Xeon).", "r²SCAN relaxation of the stack in the DFT code, 10 runs (381 atoms): 251 to 680 s each on 16 vCPUs (Intel Xeon)."]}